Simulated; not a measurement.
{"formula": "LaGe", "space_group": "Cmcm", "property": "thermal expansion", "method": {"name": "the quasi-harmonic approximation to first order (Grüneisen's relation), by finite displacements in r²SCAN", "program": "The DFT code for the forces and stresses, with our own scripts for the phonons and their sums", "known_error": "In our test of r²SCAN on 24 metals, mostly elements, the mean coefficient near 300 K was typically 10% from the measured one, and nine in ten were within 27%, while along an axis r²SCAN and PBEsol differed by up to 7 × 10⁻⁶/K in seven metals, and by 17 in a layered one."}, "notes": ["The phonons are frozen waves at 3 special wavevectors, in supercells of up to 32 atoms, with the crystal pulled and pushed by up to 0.8%.", "The modes and the stiffness are kept as at 0 K, so above 300 K a real crystal's coefficient usually rises further than these do.", "The full quasi-harmonic approximation, which lets the crystal soften as it swells, is no surer than the first order. Here the full approximation takes each frequency as a straight line in the strain. In our test on seven cubic crystals, a fifth to a third of its rise over the first-order value came from that simplification.", "In our test, a finer set of wavevectors typically moved the Grüneisen parameter of a group of modes by under 0.1, but by up to 0.4, and its mean frequency by up to 6%.", "The listed modes are at the volume of 0 K, and their Grüneisen parameters are for pressure from all sides. A single mode's is less sure than a group's, above all at a low frequency.", "In a metal the axes are much less sure than their mean.", "Left out are defects, melting and other changes of phase, and any anharmonicity beyond the modes' shift with strain.", "A mean coefficient is over the directions, and at one temperature unless a range is named. The bulk moduli are Reuss's bound. Those at 0 and 300 K are the static lattice's at those temperatures' volumes, so they have only the softening that comes from swelling. The modes are grouped by frequency, and their Grüneisen parameters are weighted by heat capacity. Those, the thermal pressures and any compliances are at the volume of 0 K with zero-point motion, and the mean coefficient is the thermal pressure over three times the modulus there.", "Wavevectors q are in the reciprocal axes of the conventional cell."], "caution": "Some of these results are doubtful; see the notes after them.", "structure": {"cell": {"a": 4.582, "b": 13.888, "c": 6.773}, "sites": [["La", "4c", 0, 0.0465, 0.25], ["La", "4c", 0, 0.7736, 0.25], ["Ge", "8f", 0, 0.4005, 0.0566]], "relaxed_in": "r²SCAN", "starting_structure": "a measured one from the Crystallography Open Database"}, "values": {"mean_linear_expansion_at_300_K_1e-6_per_K": 13.9, "expansion_by_axis_at_300_K_1e-6_per_K": {"a": -7.1, "b": 37, "c": 12.2}, "thermal_pressure_by_axis_at_300_K_MPa_per_K": {"a": 1.7, "b": 2.9, "c": 2.7}, "compliances_at_0_K_per_TPa": {"S11": 14.0, "S22": 21.3, "S33": 10.9, "S12": -8.19, "S13": -2.54, "S23": -4.41}, "mean_linear_expansion_by_temperature_1e-6_per_K": {"100 K": 11.3, "200 K": 13.4, "300 K": 13.9, "400 K": 14.1, "500 K": 14.2, "700 K": null, "1000 K": null, "1300 K": null}, "mean_linear_expansion_from_300_to_1000_K_1e-6_per_K": null, "fully_quasi_harmonic_expansion_at_300_K_1e-6_per_K": 18.6, "electrons_part_of_expansion_1e-6_per_K": 0.1, "mean_gruneisen_parameter_at_300_K": 1.72, "mean_frequency_by_third_of_the_modes_cm-1": {"lowest": 76, "middle": 114, "highest": 155}, "gruneisen_parameter_by_third_of_the_modes": {"lowest": 1.9, "middle": 1.7, "highest": 1.6}, "part_of_mean_expansion_by_third_of_the_modes_1e-6_per_K": {"lowest": 5.0, "middle": 4.5, "highest": 4.3}, "thermal_pressure_at_300_K_MPa_per_K": 2.6, "zero_point_swelling_percent_of_volume": 0.34, "volume_at_300_K_Å3_per_atom": 27.29, "density_at_300_K_g_per_cm3": 6.44, "static_bulk_modulus_GPa": 64, "bulk_modulus_at_0_K_GPa": 63, "bulk_modulus_at_300_K_GPa": 59, "heat_capacity_at_constant_pressure_at_300_K_J_per_K_mol_atoms": 25.2, "specific_heat_at_300_K_J_per_g_K": 0.239, "electrons_part_of_heat_capacity_J_per_K_mol_atoms": 0.4, "calculated_wavevectors": [{"at": "q = (0, 0, 1/4)", "percent_of_zone": 25.0, "modes_as_cm-1_and_gruneisen_parameter": [[31, 2.4], [36, 1.6], [51, 1.2], [75, 3.0], [77, 2.2], [82, 1.8], [93, 1.4], [97, 1.9], [106, 1.6], [108, 1.4], [110, 1.1], [115, 1.8], [117, 1.6], [129, 2.3], [129, 2.6], [132, 1.8], [138, 1.7], [139, 1.8], [142, 1.8], [145, 1.5], [162, 1.3], [164, 1.6], [173, 1.54], [175, 1.59]]}, {"at": "q = (0, 1, 1/4)", "percent_of_zone": 25.0, "modes_as_cm-1_and_gruneisen_parameter": [[51, 1.8], [52, 3.0], [60, 0.7], [70, 3.8], [77, 1.6], [80, 1.3], [89, 1.2], [98, 1.9], [98, 1.4], [102, 1.7], [104, 1.6], [108, 1.5], [124, 2.0], [124, 2.1], [125, 2.0], [131, 1.7], [138, 2.0], [140, 1.7], [142, 1.5], [145, 1.6], [162, 1.6], [163, 1.3], [168, 1.6], [178, 1.57]]}, {"at": "q = (1/2, 1/2, 1/4)", "percent_of_zone": 50.0, "modes_as_cm-1_and_gruneisen_parameter": [[54, 5.8], [74, 1.0], [84, 1.2], [86, 1.4], [86, 1.7], [88, 1.0], [89, 1.1], [98, 0.6], [98, 1.5], [101, 0.8], [102, 1.1], [105, 1.0], [120, 1.9], [120, 3.2], [125, 2.1], [126, 2.0], [132, 2.2], [141, 2.3], [149, 1.3], [151, 1.6], [160, 1.5], [166, 1.5], [172, 1.52], [175, 1.64]]}]}, "measured": ["Measured: volume 26.46 Å³/atom (diffraction)."], "ground_state": {"method": "r²SCAN", "program": "dft", "energy_above_hull_meV_per_atom": 0, "magnetic_order": "none"}, "notes_on_the_results": {"notes": ["The wavevectors were chosen by the learned potentials PET-MAD and PET-OMat, which give 30.8 and 13.9 × 10⁻⁶/K for the mean coefficient at 300 K, on structures that the potentials relaxed and DFT didn't. In our tests such a set typically missed a denser one's mean coefficient by 1%, and one time in ten by 4%, and an axis by three times as much.", "By 700 K its length along an axis has changed by over 1.7%, beyond which this first-order theory isn't trusted. At face value, and if the crystal stays solid, its mean coefficients in 10⁻⁶/K are 14.3 at 700 K, 14.5 at 1000 K, 14.6 at 1300 K and an average of 14.3 from 300 to 1000 K, none of which is counted as a result.", "No mode at these wavevectors has a negative Grüneisen parameter.", "In DFT the crystal has no imaginary mode at the wavevectors that were calculated for these numbers, near the volume that zero-point motion gives it. The electrons are smeared by 0.25 eV, which can hide an instability that comes from states near the Fermi level. The crystal is stable throughout the zone in the learned potentials PET-MAD and PET-OMat, on structures that the potentials relaxed and DFT didn't.", "A separate calculation of its harmonic spectrum, by frozen waves, found no imaginary mode at its own wavevectors."]}, "run_times": {"this_property": ["The learned potential PET-MAD, relaxation, and quasi-harmonic phonons in supercells (8-atom unit cell): 62 s on 4 vCPUs (AMD EPYC).", "The learned potential PET-OMat, relaxation, and quasi-harmonic phonons in supercells (8-atom unit cell): 1.9 min on 4 vCPUs (AMD EPYC).", "r²SCAN single point, 24 runs (8 atoms, 432 k-points): 20 to 71 s each on 4 vCPUs, summing to 15 min.", "r²SCAN single point, 90 runs (32 atoms): from 31 s to 3.4 min (both of those: 40 k-points) on 16 vCPUs, summing to 2.0 h.", "Together these used 32 vCPU-hours."]}}